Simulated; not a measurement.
{"formula": "Rb3Np3ZrSe8", "space_group": "R-3m", "property": "refractive index and optical absorption", "method": {"name": "r²SCAN+rVV10 by independent particles, moved to HSE06's gap, without excitons, local fields, phonons or spin–orbit coupling", "program": "dft", "known_error": "In our test on PbTe, whose gap spin–orbit coupling nearly closes, this method falsely made it a solar cell of 28% efficiency."}, "notes": ["Spin–orbit coupling, which is left out, splits a partly filled f shell, and may change the gap and this spectrum markedly.", "The onsets share the error of HSE06's gap. We have no test on such magnets, and in our tests on four magnetic dioxides of actinides HSE06 missed the measured gap by 0.3 eV on average.", "The remaining notes are on the crystal's structure and ground state.", "A partly filled 5f shell has several states in r²SCAN, and a calculation can end in one that is up to 0.1 eV per atom above the lowest, with another gap and another ranking of the magnetic orders.", "The ground state's moments on neptunium are the spins alone, without the orbital moments that spin–orbit coupling brings. The real moments on neptunium, and their order, may be quite different, or they may vanish.", "r²SCAN puts the filled 5f levels of neptunium too high and the empty ones too low, so the real gap may be much wider than r²SCAN's.", "With spin–orbit coupling a gap in r²SCAN+rVV10 is usually too narrow, so it needn't be nearer the real one than the gap without.", "r²SCAN+rVV10 can choose the wrong magnetic order, or give one to a crystal that really has none."], "caution": "Some of these results are doubtful; see the notes after them.", "values": {"refractive_index_at_long_wavelengths": 2.5, "electronic_permittivity": 6.24, "refractive_index_at_589_nm": 2.17, "refractive_index_at_589_nm_by_polarisation": {"across c": 2.15, "along c": 2.3}, "birefringence_at_long_wavelengths": 0.462, "birefringence_at_589_nm": 0.151, "abbe_number": null, "onset_of_direct_absorption_at_1_per_μm_eV": 1.54, "onset_above_band_gap_eV": 0.21, "onset_of_direct_absorption_at_10_per_μm_eV": 1.77, "direct_absorption_at_589_nm_per_μm": 12, "efficiency_of_an_ideal_solar_cell_0.5_μm_thick_by_direct_absorption_percent": 26.2}, "structure": {"cell": {"a": 8.415, "c": 24.062}, "sites": [["Rb", "9d", 0.5, 0, 0.5], ["Np", "9e", 0.5, 0, 0], ["Zr", "3a", 0, 0, 0], ["Se", "6c", 0, 0, 0.2659], ["Se", "18h", 0.1559, 0.8441, 0.0636]], "relaxed_in": "r²SCAN+rVV10", "starting_structure": "a calculated one from the Alexandria database"}, "ground_state": {"method": "r²SCAN+rVV10", "program": "dft", "energy_above_hull_meV_per_atom": 4, "magnetic_order": "ferromagnetic", "kind_of_order_is_decided_in_this_method": false}, "notes_on_the_results": {"notes": ["Spin–orbit coupling takes much of r²SCAN+rVV10's gap, so this spectrum, which lacks it, may be far from the real one.", "Every transition is moved up by 0.87 eV, which makes the least direct gap 1.32 eV, as in HSE06. That is also its band gap.", "The transition across r²SCAN+rVV10's least direct gap, at Γ, is forbidden or nearly so: its Kane energy 2|p|²/m is under 0.01 eV. The first transition at that point whose mean Kane energy is 1 eV or more lies 0.43 eV higher.", "Some polarisation reaches 1 per μm at 1.53 eV, and at 2.19 eV all of them do, a spread of 0.66 eV. By axis, it is first reached at 1.53 eV across c and 2.19 eV along c.", "Up to 8 eV, the mean ε₂, smoothed by 0.1 eV, has peaks of 5.2 at 1.9 eV, 3.8 at 2.6 eV, 5.0 at 3.8 eV and 4.9 at 4.9 eV.", "Light of 589 nm lies above the direct gap, so the index there is the real part of a complex one, which we haven't tested and which can change fast with the wavelength. The mean index doesn't rise from 656 nm to 486, where it is 3.08 and 2.70, so it has no Abbe number.", "Sunlight (AM1.5G) offers 35.4 mA/cm² above the band gap of 1.32 eV, of which a film 500 nm thick on a mirror, with no reflection at its front, absorbs 27.9. With only the radiative loss of a perfect absorber with that gap, a film's efficiency would be 26.2%. That is as uncertain as the absorption near the edge.", "The shift exceeds the gap that it corrects, so the strength of the absorption near the edge is uncertain. Where that absorption is strong, the index is uncertain too, even at long wavelengths. In a magnet one shift for all transitions is crude, and those within an ion's own shell, which colour many such crystals, are missing. With Np, spin–orbit coupling could lower the edge by anything from almost nothing to about 1.2 eV, and no value from this spectrum is corrected for that. If p, d or f levels of Np form a band edge, spin–orbit coupling mixes them, which can brighten a weak or forbidden transition, though not one that parity forbids, and can shrink the spread between polarisations. r²SCAN+rVV10 misplaces the f levels of Np, so the transitions from or to them are unreliable.", "The remaining notes are on the crystal's structure and ground state.", "The magnetic order is undecided, since the lowest states are too close to rank with confidence.", "The gap depends on the order: in r²SCAN+rVV10 and on the same k-points, another state, with opposed spins and no net moment, has a gap that is 0.08 eV wider."]}, "run_times": {"this_property": ["HSE06 single point with band energies, 2 runs (15 atoms, 16 k-points, bands at 2 k-points, spin-polarised): 9.1 to 11 min each on 16 vCPUs.", "PBEsol+U single point, 2 runs (15 atoms, 9 k-points, spin-polarised): 24 s to 4.7 min each on 4 vCPUs (Intel Xeon).", "PBEsol+U search for the lowest filling of the orbitals (15 atoms, 9 k-points, spin-polarised, light settings): 2.9 min on 4 vCPUs (Intel Xeon).", "r²SCAN+rVV10 single point with independent-particle optics, 2 runs (15 atoms, 98 k-points, spin-polarised): 9.2 min (126 empty bands, k·p interpolation between the k-points) and 18 min (1 k-point for the optics, 62 empty bands) on 16 vCPUs.", "Together these used 13 vCPU-hours."]}}